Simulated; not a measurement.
{"formula": "C8H16O4", "space_group": "I4", "property": "band gap", "method": {"name": "HSE06, without phonons or spin–orbit coupling, but for the values that name the coupling", "program": "dft", "known_error": "In our tests on crystals of molecules or rare-gas atoms, HSE06's gap was 2 to 4.6 eV narrower than our G₀W₀'s and 3.8 narrower than one measured band gap, though 0.3 above one edge of absorption."}, "notes": ["Coordinates of k are in the reciprocal axes of the conventional cell."], "caution": "The crystal's structure or ground state is in some doubt; see the notes after the results.", "values": {"band_gap_eV": 8.1, "gap_type": "indirect", "valence_top_at": "zone-boundary point k = (0.5, 0.5, 0.5)", "conduction_bottom_at": "Γ", "least_direct_gap_eV": 8.21, "least_direct_gap_at": "Γ", "band_gap_with_spin_orbit_eV": 8.1}, "structure": {"cell": {"a": 10.316, "c": 3.996}, "sites": [["C", "8c", 0.0492, 0.1583, 0], ["C", "8c", 0.0922, 0.2951, 0.073], ["H", "8c", 0.0221, 0.364, 0.9723], ["H", "8c", 0.0428, 0.1378, 0.7308], ["H", "8c", 0.0983, 0.3086, 0.3436], ["H", "8c", 0.1869, 0.3144, 0.9633], ["O", "8c", 0.0749, 0.8575, 0.1455]], "relaxed_in": "r²SCAN+rVV10", "starting_structure": "a measured one from the Crystallography Open Database"}, "ground_state": {"method": "r²SCAN+rVV10", "program": "dft", "energy_above_hull_meV_per_atom": 154, "band_gap_eV": 6.93, "magnetic_order": "none"}, "notes_on_the_results": {"notes": ["Spin–orbit coupling doesn't change the gap in r²SCAN on this structure, and so is taken not to change HSE06's.", "The remaining notes are on the crystal's structure and ground state.", "Its volume ends 6% smaller than in the measured structure from which it began. The calculation leaves out thermal and zero-point expansion.", "Another structure of this formula, a measured one (COD 7225252) in space group P-1, made of separate C₄H₈O₂ molecules, lies 23 meV per atom below the crystal."]}, "run_times": {"this_property": ["HSE06 single point with band energies (28 atoms, 24 k-points, bands at 1 k-point): 12 s on 16 vCPUs (Intel Xeon).", "r²SCAN single point (28 atoms, 48 k-points): 10 s on 4 vCPUs (Intel Xeon).", "r²SCAN single point (28 atoms, 180 k-points): 7 s on 16 vCPUs (Intel Xeon).", "r²SCAN single point with band energies (28 atoms, 48 k-points, bands at 67 k-points): 8 s on 16 vCPUs (Intel Xeon).", "r²SCAN single point with band energies (28 atoms, 48 k-points, bands at 7 k-points): 13 s on 4 vCPUs (Intel Xeon).", "r²SCAN+SOC single point with band energies (28 atoms, 48 k-points, with a search for the band edges over many further k-points): 26 s on 16 vCPUs (Intel Xeon).", "Together these used 16 vCPU-minutes.", "Of these, the runs added for a study of the band edges with spin–orbit coupling (methods run: r²SCAN, r²SCAN+SOC) used 12 vCPU-minutes.", "A calculation may also rest on runs that weren't added for it."]}}